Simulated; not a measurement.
{"formula": "C12H10Cu3N36O2", "space_group": "P-1", "property": "one free layer's structure and bands, and the energy to peel it off the crystal", "method": {"name": "r²SCAN+rVV10, with HSE06 for the gap that is marked so", "program": "dft", "known_error": "Layers with moments or a Hubbard U are all but untested against measurement, and in our tests of r²SCAN+rVV10 on others its exfoliation energies lay within the wide scatter of measurements for three crystals and 35% under the one measurement for a fourth, the gaps of 11 monolayers were on average a fifth narrower than tunnelling spectra give on a substrate (which itself narrows them), and the ionisation energies of three dichalcogenides were within 0.15 eV of the usual values on a substrate, so that with the narrow gaps their affinities came out 0.4 to 0.6 eV too large, while wide-gap BN's ionisation energy was 1.5 eV too small. Those tests were all without HSE06."}, "notes": ["The layers touch through hydrogen atoms and may be held by hydrogen bonds, which hold none of the crystals in our tests.", "Here k is in the reciprocal vectors of the layer's cell.", "The layer's values leave out spin–orbit coupling.", "The free layer keeps the order of spins that it has within the crystal, and no other was tried.", "The shortest contact between the crystal's layers is N–H.", "The layer was relaxed with about 14 Å of vacuum between its images, keeping its symmetry, and wasn't tested for distortions or unstable vibrations. Its cell is converged to about 0.3% by its stress, with any steps made between relaxations in fixed cells.", "The space group and the ground state are the bulk crystal's, as are the sizes of the errors in the later notes, though their warnings about the method hold for the layer too.", "The remaining notes are on the crystal's structure and ground state.", "r²SCAN binds monovalent Cu in oxides too weakly against divalent Cu and the metal, by about 0.1 eV for each Cu atom in our test against measurement. So it makes Cu₂O unstable against CuO and Cu, though the real one is stable.", "Without a U, the gap in r²SCAN+rVV10 of a compound with moments on an open d shell can be several times too narrow.", "r²SCAN+rVV10 can choose the wrong magnetic order, or give one to a crystal that really has none."], "caution": "Some of these results are doubtful; see the notes after them.", "structure": {"free_layer": {"layer_group_in_its_standard_setting": "p-1", "cell": {"a": 6.359, "b": 13.198, "gamma": 96.17}, "columns": ["element", "x", "y", "height_Å", "moment_within_its_sphere_μB"], "atoms": [["Cu", 0.8363, 0.2424, -0.78, -0.65], ["Cu", 0.0, 0.0, 0.0, 0.66], ["Cu", 0.1638, 0.7576, 0.78, -0.65], ["C", 0.864, 0.4083, -2.693, 0.0], ["C", 0.2872, 0.7899, -2.004, 0.0], ["C", 0.305, 0.6075, -1.46, 0.0], ["C", 0.3186, 0.4393, -1.346, 0.0], ["C", 0.3316, 0.2576, -1.295, 0.0], ["C", 0.7742, 0.4764, -0.47, 0.0], ["C", 0.2258, 0.5235, 0.47, 0.0], ["C", 0.6684, 0.7423, 1.295, 0.0], ["C", 0.6814, 0.5607, 1.346, 0.0], ["C", 0.695, 0.3925, 1.46, 0.0], ["C", 0.7128, 0.2101, 2.004, 0.0], ["C", 0.136, 0.5917, 2.693, 0.0], ["O", 0.7992, 0.0609, -1.886, 0.0], ["O", 0.2009, 0.9391, 1.886, 0.0], ["N", 0.9419, 0.3381, -4.495, -0.01], ["N", 0.9143, 0.4294, -3.955, 0.0], ["N", 0.9103, 0.2661, -3.607, 0.0], ["N", 0.3357, 0.8663, -2.862, 0.0], ["N", 0.8581, 0.3092, -2.442, -0.06], ["N", 0.2584, 0.9464, -2.308, 0.0], ["N", 0.3368, 0.6928, -2.236, 0.0], ["N", 0.3479, 0.5233, -2.09, 0.0], ["N", 0.3554, 0.3507, -1.952, 0.0], ["N", 0.8276, 0.4829, -1.781, 0.0], ["N", 0.1689, 0.919, -1.174, 0.05], ["N", 0.183, 0.8198, -0.95, -0.04], ["N", 0.1477, 0.2067, -0.942, -0.04], ["N", 0.492, 0.2057, -0.936, -0.03], ["N", 0.2014, 0.1221, -0.371, 0.05], ["N", 0.4058, 0.1204, -0.367, 0.0], ["N", 0.238, 0.6134, -0.185, -0.02], ["N", 0.262, 0.4342, -0.064, 0.0], ["N", 0.738, 0.5658, 0.064, 0.0], ["N", 0.762, 0.3866, 0.185, -0.02], ["N", 0.5942, 0.8796, 0.367, 0.0], ["N", 0.7986, 0.8779, 0.371, 0.05], ["N", 0.508, 0.7943, 0.936, -0.03], ["N", 0.8523, 0.7933, 0.942, -0.04], ["N", 0.817, 0.1802, 0.95, -0.04], ["N", 0.8311, 0.081, 1.174, 0.05], ["N", 0.1724, 0.5171, 1.781, 0.0], ["N", 0.6446, 0.6493, 1.952, 0.0], ["N", 0.6521, 0.4767, 2.09, 0.0], ["N", 0.6632, 0.3072, 2.236, 0.0], ["N", 0.7416, 0.0536, 2.308, 0.0], ["N", 0.1419, 0.6908, 2.442, -0.06], ["N", 0.6643, 0.1337, 2.862, 0.0], ["N", 0.0897, 0.7339, 3.607, 0.0], ["N", 0.0857, 0.5706, 3.955, 0.0], ["N", 0.0581, 0.6619, 4.495, -0.01], ["H", 0.3886, 0.6797, -3.169, 0.0], ["H", 0.3941, 0.3538, -2.933, 0.0], ["H", 0.8488, 0.0863, -2.752, 0.0], ["H", 0.8237, 0.5531, -2.176, 0.0], ["H", 0.653, 0.0341, -2.009, 0.0], ["H", 0.347, 0.9659, 2.009, 0.0], ["H", 0.1763, 0.4469, 2.176, 0.0], ["H", 0.1512, 0.9137, 2.752, 0.0], ["H", 0.6059, 0.6462, 2.933, 0.0], ["H", 0.6114, 0.3203, 3.169, 0.0]], "relaxed_in": "r²SCAN+rVV10"}, "bulk_crystal": {"cell": {"a": 6.278, "b": 7.895, "c": 13.385, "alpha": 73, "beta": 83.78, "gamma": 75.66}, "sites": [["Cu", "1a", 0, 0, 0], ["Cu", "2i", 0.1261, 0.1296, 0.227], ["C", "2i", 0.0314, 0.3789, 0.3633], ["C", "2i", 0.2073, 0.0749, 0.4729], ["C", "2i", 0.3289, 0.7404, 0.2641], ["C", "2i", 0.34, 0.8117, 0.4304], ["C", "2i", 0.3641, 0.8232, 0.594], ["C", "2i", 0.3841, 0.8204, 0.7716], ["O", "2i", 0.1511, 0.2463, 0.9994], ["N", "2i", 0.0303, 0.3514, 0.2695], ["N", "2i", 0.0646, 0.4498, 0.6381], ["N", "2i", 0.0735, 0.4862, 0.7921], ["N", "2i", 0.1112, 0.2546, 0.4538], ["N", "2i", 0.1278, 0.3701, 0.7373], ["N", "2i", 0.1861, 0.861, 0.8172], ["N", "2i", 0.2016, 0.853, 0.1134], ["N", "2i", 0.2141, 0.8928, 0.2033], ["N", "2i", 0.2232, 0.9213, 0.8954], ["N", "2i", 0.2374, 0.9889, 0.3969], ["N", "2i", 0.2657, 0.9991, 0.5716], ["N", "2i", 0.3023, 0.686, 0.1199], ["N", "2i", 0.3844, 0.6115, 0.2143], ["N", "2i", 0.3859, 0.7046, 0.3646], ["N", "2i", 0.4066, 0.7215, 0.5269], ["N", "2i", 0.4327, 0.7396, 0.6915], ["N", "2i", 0.4311, 0.916, 0.8986], ["N", "2i", 0.4627, 0.1477, 0.1793], ["H", "2i", 0.1034, 0.3058, 0.5167], ["H", "2i", 0.1127, 0.3492, -0.0625], ["H", "2i", 0.31, 0.2074, 0.9956], ["H", "2i", 0.468, 0.5742, 0.3987], ["H", "2i", 0.4927, 0.3991, 0.2831]], "relaxed_in": "r²SCAN+rVV10", "starting_structure": "a measured one from the Crystallography Open Database"}}, "values": {"exfoliation_energy_meV_per_Å2": 39.7, "exfoliation_energy_meV_per_atom": 53, "layer_band_gap_eV": 1.64, "layer_gap_is_direct": null, "layer_least_direct_gap_within_one_spin_eV": 1.73, "layer_least_direct_gap_at": "Γ", "layer_band_gap_hse06_eV": 3.25, "layer_ionisation_energy_eV": 7.27, "layer_electron_affinity_eV": 5.63, "layer_magnetic_order": "ferrimagnetic", "layer_net_moment_μB_per_formula_unit": 1.0, "layer_thickness_between_outermost_nuclei_Å": 8.99, "layer_strain_when_freed_percent": {"least": -1.4, "greatest": 1.3}, "layer_spacing_in_the_crystal_Å": 7.35, "shortest_contact_between_layers_Å": 1.67}, "ground_state": {"method": "r²SCAN+rVV10", "program": "dft", "energy_above_hull_meV_per_atom": 225, "magnetic_order": "ferrimagnetic", "kind_of_order_is_decided_in_this_method": false}, "notes_on_the_results": {"notes": ["The layer changes its shape when it's freed, with atoms moving by up to 1.3 Å.", "The layer's gap comes out indirect, with its valence top at k = (0.5, −0.5) and its conduction bottom at Γ, but by under 0.1 eV, too little for the method to settle.", "In HSE06, by the DFT code, at the same positions and without spin–orbit coupling, the layer's gap is 3.25 eV. The crystal's gap in HSE06 is 3.15 eV.", "The remaining notes are on the crystal's structure and ground state.", "The magnetic order is undecided, since the lowest states are too close to rank with confidence."]}, "run_times": {"this_property": ["r²SCAN+rVV10 single point, 16 runs (63 atoms, spin-polarised): from 31 s to 46 s (both of those: 32 k-points) on 16 vCPUs (AMD EPYC), summing to 11 min.", "r²SCAN+rVV10 relaxation in a fixed cell, 9 runs (63 atoms, spin-polarised): from 74 s (32 k-points, 8 steps) to 4.2 min (8 k-points, cell with vacuum, 25 steps) on 16 vCPUs (AMD EPYC), summing to 21 min.", "r²SCAN+rVV10 single point with band energies, 2 runs (63 atoms, 8 k-points, spin-polarised, cell with vacuum): 94 s (bands at 28 k-points) and 1.8 min (bands at 32 k-points) on 16 vCPUs (AMD EPYC).", "HSE06 single point with band energies, 2 runs (63 atoms, spin-polarised): 1.8 min (4 k-points, bands at 3 k-points, cell with vacuum) and 3.0 min (18 k-points, bands at 5 k-points) on 32 vCPUs.", "Together these used 12 vCPU-hours."]}}